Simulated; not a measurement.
{"formula": "LaCeZn2As2O2", "space_group": "P4mm", "property": "relaxed structure and formation energy", "method": {"name": "r²SCAN", "program": "dft", "known_error": "On compounds other than oxides and halides in our tests, it missed measured formation enthalpies by 0.06 eV per atom and volumes by 1.6% on average. Its competing phases and elements may have used any of our builds. Put on one zero, their energies agreed within 0.13 meV per atom in nine of ten, but about one magnetic run in fifty ended in another state."}, "notes": ["A learned potential took the relaxation's first steps, and DFT finished it. No distortion of lower symmetry was looked for, except any that an order of spins or orbitals brings, so the crystal may be unstable against one.", "The hull is built from a list of measured and predicted phases of these elements, in the same method. Most of those were relaxed by a learned potential and then loosely by DFT, which in a few left the potential's cell as it was.", "A label such as As1 counts that element's sites, in the structure's order.", "Our list of phases has no other structure of this formula, so none was compared.", "r²SCAN leaves the 4f electron of trivalent Ce at the Fermi level, which can make an insulator a metal. A partly filled 4f shell has several states in r²SCAN, and a calculation can end in one that is up to 0.1 eV per atom above the lowest.", "r²SCAN can give a metal moments that are too large, or that the real one lacks, and can choose the wrong order.", "The moment on Ce is the spin alone, without the orbital moment, which opposes the spin and is usually larger."], "caution": "Some of these results are doubtful; see the notes after them.", "structure": {"cell": {"a": 4.071, "c": 9.07}, "sites": [["La", "1a", 0, 0, 0], ["Ce", "1b", 0.5, 0.5, 0.267], ["Zn", "2c", 0.5, 0, 0.6329], ["As", "1a", 0, 0, 0.4631], ["As", "1b", 0.5, 0.5, 0.8036], ["O", "2c", 0.5, 0, 0.1365]], "relaxed_in": "r²SCAN", "before_relaxation": {"source": "a calculated one from the Open Quantum Materials Database", "space_group": "P4mm", "cell": {"a": 4.093, "c": 9.048}, "sites": [["La", "1a", 0, 0, 0], ["Ce", "1b", 0.5, 0.5, 0.2697], ["Zn", "2c", 0.5, 0, 0.6342], ["As", "1a", 0, 0, 0.4596], ["As", "1b", 0.5, 0.5, 0.8061], ["O", "2c", 0.5, 0, 0.1326]]}}, "values": {"formation_energy_eV_per_atom": -2.057, "energy_above_hull_meV_per_atom": 0, "cohesive_energy_eV_per_atom": 4.84, "band_gap_eV": 0.0, "states_at_fermi_level_per_eV_per_atom": 0.04, "unenhanced_sommerfeld_coefficient_mJ_per_K2_per_mol_of_atoms": 0.09, "density_g_per_cm3": 6.53, "volume_Å3_per_atom": 18.79, "magnetic_order": "ferromagnetic", "kind_of_order_is_decided_in_this_method": false, "net_moment_μB_per_formula_unit": 1.0, "dimensions_of_bonding": 3, "is_polar": true, "nearest_neighbours_Å": {"Ce–O": 2.36, "La–O": 2.38, "Zn–As": 2.55}, "neighbours": {"La": "4 O at 2.38 Å and 4 As at 3.39 Å [LaO₄As₄ square antiprism]", "Ce": "4 O at 2.36 Å and 4 As at 3.38 Å", "Zn": "4 As (2 at 2.55 and 2 at 2.56 Å) and 4 Zn at 2.88 Å [ZnAs₄ tetrahedron]", "As1": "4 Zn at 2.55 Å and 4 Ce at 3.38 Å", "As2": "4 Zn at 2.56 Å and 4 La at 3.39 Å", "O": "2 Ce at 2.36 Å and 2 La at 2.38 Å"}, "shortest_distances_of_other_pairs_Å": {"La–Ce": 3.76, "Ce–Zn": 3.89, "La–Zn": 3.9}, "lowest_mixture_of_other_formulas": [{"formula": "CeZnAsO", "space_group": "P4/nmm", "share_of_atoms": 0.5, "formation_energy_eV_per_atom": -2.029, "structure_is_by_analogy": true}, {"formula": "LaZnAsO", "space_group": "P4/nmm", "share_of_atoms": 0.5, "formation_energy_eV_per_atom": -2.086, "structure_is_from": "the Materials Project"}], "energy_above_that_mixture_meV_per_atom": 0}, "notes_on_the_results": {"notes": ["The states at the Fermi level are averaged over about 0.1 eV. Its bands overlap so little that this average may be what gives it most of them, so they and the Sommerfeld coefficient are only rough.", "Through its 4 As and 4 O, La shares faces with 4 La, edges with 4 Ce and 4 Zn, and corners with 4 La and 8 Zn. Through its 4 As and 4 O, Ce shares faces with 4 Ce, edges with 4 La and 4 Zn, and corners with 4 Ce and 8 Zn. Through its 4 As, Zn shares edges with 2 La, 2 Ce and 4 Zn, and corners with 4 La, 4 Ce and 4 Zn (Zn–As–Zn 105 to 106°).", "The formation energy is relative to double hcp La, fcc Ce, hcp Zn, black As (not its usual form) and O₂ molecules.", "The magnetic order is undecided, since the lowest states are too close to rank with confidence.", "In its magnetic order, a distortion shifts atoms by up to 0.03 Å, which is averaged out in the structure that is given. Before that averaging, Ce has 4 O (1 at 2.33, 2 at 2.36 and 1 at 2.38 Å).", "Any gap is under 0.05 eV, as the valence and conduction bands touch or nearly do. They are at most 0.04 eV apart.", "Its bands, in r²SCAN, touch or overlap only slightly, and that functional can close a real gap.", "The search for the ground state has two passes, and its times and messages cover both. That descent is used where it ends clearly lower. The competing phases had no such descent, so a magnetic one may have a lower state too, which would raise the crystal against it.", "The filling of the orbitals can lower the symmetry, and so split sites and k-points that would be equivalent. The space group, polarity and names of k-points here are those of the structure with any slight distortion averaged out. To within 0.01 Å, the relaxed atoms themselves have the space group Pm."]}, "run_times": {"relaxation_and_ground_state": ["The learned potential PET-MAD, first guess at the structure, which DFT may not use (8 atoms): 13 s on 4 vCPUs (Intel Xeon).", "r²SCAN single point, 21 runs (spin-polarised): from 23 s (16 atoms, 108 k-points, light settings) to 45 min (32 atoms, 70 k-points, light settings) on 4 vCPUs, summing to 2.1 h.", "r²SCAN single point, 3 runs (16 atoms, spin-polarised): from 13 s (128 k-points, light settings) to 2.0 min (288 k-points) on 16 vCPUs, summing to 2.8 min.", "r²SCAN relaxation, 3 runs (spin-polarised): from 77 s (8 atoms, 294 k-points, 8 steps) to 15 min (16 atoms, 288 k-points, 2 steps) on 16 vCPUs, summing to 24 min.", "r²SCAN relaxation, 3 runs (8 atoms, spin-polarised): from 6.5 min (294 k-points, 8 steps) to 31 min (576 k-points, 7 steps) on 4 vCPUs (Intel Xeon), summing to 53 min.", "r²SCAN single point (8 atoms, 216 k-points, light settings): 17 s on 4 vCPUs (Intel Xeon).", "r²SCAN search for the lowest filling of the orbitals, 15 runs (spin-polarised): from 2.2 min (8 atoms, 240 k-points, light settings) to 8.1 min (32 atoms, 70 k-points, light settings) on 4 vCPUs (Intel Xeon), summing to 54 min.", "r²SCAN relaxation, 3 runs (8 atoms, spin-polarised): from 5.3 min (252 k-points, 5 steps) to 11 min (294 k-points, 6 steps) on 4 vCPUs (Intel Xeon), summing to 26 min.", "r²SCAN relaxation, 2 runs (16 atoms, 288 k-points, spin-polarised, 2 steps): 4.2 to 8.6 min each on 16 vCPUs (Intel Xeon).", "r²SCAN single point (8 atoms, 216 k-points, light settings): 17 s on 4 vCPUs (Intel Xeon).", "r²SCAN single point with band energies, 5 runs (8 atoms, 576 k-points, spin-polarised): from 11 min (bands at 11 k-points) to 18 min (bands at 394 k-points) on 4 vCPUs (Intel Xeon), summing to 69 min.", "r²SCAN search for the lowest filling of the orbitals with band energies, 5 runs (8 atoms, 576 k-points, spin-polarised): from 6.9 min (bands at 20 k-points) to 9.8 min (bands at 1 k-point) on 4 vCPUs (Intel Xeon), summing to 41 min.", "Together these used 35 vCPU-hours."]}}